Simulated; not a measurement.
{"formula": "Cu3SbS4", "space_group": "I-42m", "property": "Seebeck coefficient against doping and temperature", "of": {"carriers": "electrons"}, "method": {"name": "Boltzmann equation at a constant relaxation time, on HSE06's bands with spin–orbit coupling, as our own script fitted them to its levels and r²SCAN's", "program": "The DFT code and BoltzTraP2 26.3.1", "known_error": "In our tests on five undoped semimetals at 300 K, it had the wrong sign in two, and missed the measured coefficients by 8 to 79 μV/K, while it gave another, Fe₂VAl, a false gap of about 1 eV. In later tests with the DFT code on ScAs and WSi₂, whose bands overlap by over 1 eV, it had the right signs, and missed their small coefficients by up to 7 μV/K. Our only test on a doped crystal whose bands overlap by over 0.1 eV in r²SCAN was Cu₃SbSe₄, which is really a semiconductor, and there it missed measured coefficients by up to 370 μV/K."}, "notes": ["BoltzTraP2 interpolated the bands from 273 k-points that symmetry leaves distinct, and misses further points near the edges by about 1 meV.", "Each mass is that of one parabolic band with as many electrons and the same conductivity or Seebeck coefficient. Those are of the electrons alone, and count the undoped crystal's own among them.", "The values without an axis are for grains of all orientations side by side.", "While one sign of carrier conducts, the coefficient depends on how the relaxation time changes with energy, and not on its length. The second set of values has scattering in proportion to the density of states, which in doped crystals missed measurements by more, nearly always falling short, and sometimes had the wrong sign.", "The highest power factor is sought among the dopings of 10¹⁷ to 10²¹ per cm³ that give the coefficient the carriers' own sign, and leave the Fermi level within 0.5 eV of the gap.", "Doping only moves the Fermi level in the static crystal's bands, which is crude at 10²¹ per cm³. Phonon drag and polarons are left out, and whether the crystal can be so doped or so heated isn't calculated.", "The remaining notes are on the crystal's structure and ground state.", "r²SCAN puts Cu's and Ag's filled d levels too high, so such a compound's gap is typically 0.6 to 1.1 eV too narrow, and can close."], "caution": "Some of these results are doubtful; see the notes after them.", "values": {"net_doping_per_cm3": [1e+18, 1e+19, 1e+20, 1e+21], "seebeck_coefficient_microvolt_per_K": {"300 K": [-420, -236, -94, -27], "600 K": [-236, -331, -166, -57], "900 K": [-18, -156, -214, -85]}, "seebeck_coefficient_with_scattering_by_density_of_states_microvolt_per_K": {"300 K": [-288, -126, -42, -6], "600 K": [-330, -237, -87, -7], "900 K": [-188, -216, -130, -16]}, "seebeck_coefficient_by_axis_microvolt_per_K": {"a": {"300 K": [-426, -241, -98, -30], "600 K": [-270, -340, -174, -61], "900 K": [-65, -192, -224, -89]}, "c": {"300 K": [-403, -221, -80, -5], "600 K": [-136, -302, -138, -24], "900 K": [116, -36, -172, -52]}}, "conductivity_over_relaxation_time_1e18_per_ohm_m_s": {"300 K": [0.091, 0.84, 6.7, 35], "600 K": [0.15, 0.68, 5.8, 33], "900 K": [0.93, 1.1, 5.0, 31]}, "conductivity_over_relaxation_time_by_axis_1e18_per_ohm_m_s": {"a": {"300 K": [0.099, 0.93, 7.7, 46], "600 K": [0.16, 0.78, 6.9, 44], "900 K": [1.0, 1.3, 6.0, 41]}, "c": {"300 K": [0.074, 0.67, 4.6, 11], "600 K": [0.11, 0.47, 3.7, 11], "900 K": [0.72, 0.76, 2.8, 11]}}, "undoped_seebeck_coefficient_microvolt_per_K": {"300 K": -246, "600 K": -59, "900 K": 1}, "undoped_seebeck_coefficient_with_scattering_by_density_of_states_microvolt_per_K": {"300 K": -649, "600 K": -301, "900 K": -181}, "undoped_seebeck_coefficient_by_axis_microvolt_per_K": {"a": {"300 K": -292, "600 K": -104, "900 K": -46}, "c": {"300 K": -138, "600 K": 60, "900 K": 134}}, "undoped_conductivity_over_relaxation_time_1e18_per_ohm_m_s": {"300 K": 0.0006, "600 K": 0.12, "900 K": 0.93}, "undoped_conductivity_over_relaxation_time_by_axis_1e18_per_ohm_m_s": {"a": {"300 K": 0.00063, "600 K": 0.13, "900 K": 1.0}, "c": {"300 K": 0.00054, "600 K": 0.1, "900 K": 0.73}}, "undoped_carriers_of_each_sign_per_cm3": {"300 K": 4400000000000000.0, "600 K": 1.1e+18, "900 K": 9.7e+18}, "fermi_level_above_the_conduction_band_bottom_eV": {"300 K": [-0.05, 0.01, 0.12, 0.35], "600 K": [-0.15, -0.06, 0.08, 0.34], "900 K": [-0.16, -0.13, 0.03, 0.32]}, "conductivity_mass_in_electron_masses": {"300 K": [0.31, 0.33, 0.42, 0.81], "600 K": [0.42, 0.43, 0.49, 0.85], "900 K": [0.53, 0.53, 0.58, 0.9]}, "seebeck_mass_in_electron_masses": {"300 K": [0.56, 0.6, 0.72, 0.91], "600 K": [0.7, 0.71, 0.77, 0.96], "900 K": [0.79, 0.79, 0.83, 0.99]}, "highest_power_factor_over_relaxation_time_1e10_W_per_m_K2_s": {"300 K": 6.1, "600 K": 16, "900 K": 27}, "doping_at_that_power_factor_per_cm3": {"300 K": 5e+19, "600 K": 1e+20, "900 K": 3e+20}, "seebeck_coefficient_at_that_power_factor_microvolt_per_K": {"300 K": -129, "600 K": -142, "900 K": -145}, "gap_of_these_bands_eV": 0.43}, "structure": {"cell": {"a": 5.371, "c": 10.741}, "sites": [["Cu", "2a", 0, 0, 0], ["Cu", "4d", 0, 0.5, 0.25], ["Sb", "2b", 0, 0, 0.5], ["S", "8i", 0.238, 0.238, 0.1317]], "relaxed_in": "r²SCAN", "starting_structure": "a measured one from the Crystallography Open Database"}, "ground_state": {"method": "r²SCAN", "program": "dft", "energy_above_hull_meV_per_atom": 15, "magnetic_order": "none"}, "notes_on_the_results": {"notes": ["The bands are r²SCAN's, corrected by a fit to HSE06's own levels at 58 k-points. Near the edges the fit misses a point that is left out of it by about 11 meV, on average.", "The bands have a gap of 0.43 eV, against an overlap of 0.22 eV in r²SCAN with spin–orbit coupling. HSE06 was made self-consistent on a thin k-mesh, which can widen a narrow gap by about 0.05 eV.", "Within 0.3 eV of their bottom, the conduction bands have minima at Γ (one valley) and at the zone-boundary point k = (0.5, 0.5, 0) (2 valleys, 0.02 eV higher). Here k is in the reciprocal axes of the conventional cell. Valleys with a barrier of under 15 meV between them count as one.", "If the real crystal has a gap, even HSE06 may leave it too narrow or closed, since the structure was relaxed without one, which can move the bonds that set it.", "The undoped crystal's own electrons and holes change the coefficient by 10 μV/K or more up to 10¹⁸ per cm³ at 600 K and up to 10¹⁹ at 900 K, and the second set's often at heavier doping and lower temperature too. Those values hang on the gap, and on giving electrons and holes the same relaxation time.", "The undoped values hang on the gap, and the coefficient above all on the assumption that electrons and holes have the same relaxation time. At 900 K the two sets disagree even in its sign, so the bands alone don't settle it. At 300 K they hold only for a perfect crystal, since a real one's defects can outnumber so few carriers."]}, "run_times": {"this_property": ["r²SCAN+SOC single point with band energies, 9 runs (8 atoms, 392 k-points): from 29 s (bands at 2 k-points) to 3.0 min (bands at 127 k-points) on 16 vCPUs, summing to 10 min.", "Gaussian-process model of a hybrid's correction to the bands, 4 runs: 2 to 4 s each on 4 vCPUs (AMD EPYC), summing to 12 s.", "HSE06+SOC single point with band energies, 3 runs (8 atoms, 3×3×3 k-mesh, light settings): from 4.9 min (bands at 16 k-points) to 6.6 min (bands at 20 k-points) on 16 vCPUs (AMD EPYC), summing to 17 min.", "BoltzTraP2, band interpolation and Boltzmann transport (8 atoms, 10 bands, 273 irreducible k-points): 9 s on 4 vCPUs (AMD EPYC).", "BoltzTraP2, band interpolation and search for valleys (8 atoms, 10 bands, 273 irreducible k-points): 10 s on 4 vCPUs (AMD EPYC).", "Together these used 7.3 vCPU-hours."]}}